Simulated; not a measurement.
{"property": "how strain changes a hop's barrier", "host": "zinc-blende BAs", "formula": "BAs", "defect": "an interstitial N", "symbol": "N_i", "method": "Plane-wave PAW DFT, in a supercell of 256 sites with one k-point away from Γ, Gaussian smearing of 0.01 eV and no symmetry, at 0 K and without vibrations, dispersion or spin–orbit coupling. The starts are the lowest form and the highest saddle of the lowest path for long-range travel that a search with elastic bands had found in r²SCAN, without strain and with an older build. r²SCAN relaxed the atoms to 0.005 eV/Å without strain, and to 0.01 at each strain of the series. The saddle, to twice those forces, came from a minimum-mode search that tested its curvature and order once but not its ends, and was mostly followed by relaxations across that mode and our own Newton steps along it. HSE06 and PBEsol each moved the atoms again, without strain. Each method has its own lattice and elastic constants, and its cutoff's middle is 570 eV in r²SCAN, 510 eV in HSE06 and 510 eV in PBEsol. Each relaxed cell was searched for lower electronic states. A strained one starts from the unstrained structure and magnetic order, so another form may come lower under strain. Dipoles come from the stress less the perfect supercell's, averaged over the defect's own symmetry. Charged formation energies have Kumagai and Oba's correction, with r²SCAN's static permittivity and its slope in the strain. Their dipoles take the band edge's own slope, in place of the program's estimated offset. A barrier is a plain difference of energies.", "known_error": "This kind missed its check against measurements. The main methods missed five measured migration volumes, all small, by 93% of their mean size on average. Only one was in a host with a gap, germanium, where r²SCAN has the right sign but over twice the size. No saddle's anisotropy was checked. A migration volume can depend on the supercell's size, mostly in oxides and Ge. In r²SCAN a larger supercell changed 13 of 77 migration volumes by over 10% and 0.5 Å³, with a median of 19% among those. Ten of them were among the 32 in oxides, and two among the five in Ge.", "definitions": "Strain and stress are positive in tension. The conventional cell's a lies along x and its b in the plane of x and y, and tensors are listed as xx, yy, zz, yz, xz and xy. The elastic dipole is minus the formation energy's slope in the strain, with the atoms' chemical potentials fixed. The relaxation volume is that energy's slope in the pressure, where 1 Å³ is 6.24 meV/GPa. It's the crystal's change of volume at a fixed number of sites. An atom's listed neighbours are only its nearest, and may leave out bonds that are over about a tenth longer. A charged defect's values depend on where its electrons go, and have the Fermi level tied to the valence band's top unless they name the conduction band. Where a strain splits either edge, dipoles and slopes take its mean. The barrier is the saddle's energy over the lowest form's, which needn't lie beside it, and leaves out the defect's formation. The migration dipole is the saddle's less the mean over the lowest form's orientations, and a positive migration volume means that pressure raises the barrier. Under biaxial strain the crystal is a film on the named plane with a free face, and under uniaxial stress a bar along the named direction with free sides, both by linear elasticity. Slopes are for the printed orientation under each equivalent plane or direction. The series takes at each sign the one that lowers the energy most, as if the defect could turn, and does so for the form and the saddle separately, so it gives the easiest copy of this hop, which needn't be enough for long-range travel. The barrier's slopes hold only while a strain splits the lowest form's orientations by less than kT.", "notes": ["Another form lay within 0.15 eV of the lowest, and could fall below it under strain.", "This charge needn't be the stable one at a given Fermi level."], "host_crystal": {"space_group": "F-43m", "a_b_c_Å": {"r²SCAN": [4.784, 4.784, 4.784], "HSE06": [4.771, 4.771, 4.771], "PBEsol": [4.767, 4.767, 4.767]}, "volume_per_atom_Å3": {"r²SCAN": 13.69, "HSE06": 13.58, "PBEsol": 13.54}, "bulk_modulus_GPa": {"r²SCAN": 141, "HSE06": 146, "PBEsol": 140}, "elastic_constants_in_r²SCAN_GPa": {"C11": 289, "C12": 66, "C44": 157}, "band_gap_eV": {"r²SCAN": 1.38, "HSE06": 1.82, "PBEsol": 1.08}, "gap_under_pressure_meV_per_GPa": {"r²SCAN": -7.1, "HSE06": -6.6, "PBEsol": -7.0}}, "lowest_form": {"charge": -1, "net_spin_μB": 0, "structure_in_r²SCAN": {"point_group_within_0.04_Å": "m", "in_words": "One N lies between the sites, with 1 B at 1.38 Å and 1 As at 1.72 Å. The host's other largest moves are As by 0.46 Å and B by 0.32 Å.", "nearest_atoms_Å": ["N 0.00 0.00 0.00", "B -0.49 1.20 0.49", "As 1.19 -0.36 -1.19"]}, "Bader_charges_and_volumes_in_r²SCAN": "N -1.81 e and 12.9 Å³; the perfect host's As -0.22 e and 18.7 Å³; the perfect host's B +0.22 e and 8.7 Å³", "elastic_dipole_eV": {"r²SCAN": [11.1, 9.6, 11.1, 7.7, -10.6, -7.7], "HSE06": [11.1, 9.4, 11.1, 7.8, -10.6, -7.8], "PBEsol": [10.3, 8.9, 10.3, 7.2, -10.1, -7.2]}, "relaxation_volume_Å3": {"r²SCAN": 12.1, "HSE06": 11.6, "PBEsol": 11.2}, "relaxation_volume_with_the_Fermi_level_at_the_conduction_band_Å3": {"r²SCAN": 13.2, "HSE06": 12.7, "PBEsol": 12.4}}, "saddle": {"charge": -1, "net_spin_μB": 0, "structure_in_r²SCAN": {"point_group_within_0.04_Å": "mm2", "in_words": "One N lies between the sites, with 1 B at 1.35 Å and 2 As at 2.00 Å. The host's other largest moves are As by 0.34 Å and As by 0.34 Å.", "nearest_atoms_Å": ["N 0.00 0.00 0.00", "B -1.35 0.00 0.00", "As 0.30 1.40 1.40", "As 0.30 -1.40 -1.40"]}, "Bader_charges_and_volumes_in_r²SCAN": "N -1.76 e and 12.8 Å³", "elastic_dipole_eV": {"r²SCAN": [10.4, 11.9, 11.9, 10.7, 0.0, 0.0], "HSE06": [10.3, 12.1, 12.1, 10.8, 0.0, 0.0], "PBEsol": [9.5, 11.2, 11.2, 10.2, 0.0, 0.0]}, "relaxation_volume_Å3": {"r²SCAN": 13.0, "HSE06": 12.7, "PBEsol": 12.1}, "relaxation_volume_with_the_Fermi_level_at_the_conduction_band_Å3": {"r²SCAN": 14.1, "HSE06": 13.7, "PBEsol": 13.3}}, "hop": {"largest_moves_between_its_ends": "N by (0.0, -0.5, -0.5) Å", "barrier_eV": {"r²SCAN": 1.43, "HSE06": 1.57, "PBEsol": 1.29}, "migration_dipole_eV": {"r²SCAN": [-0.2, 1.3, 1.3, 10.7, 0.0, 0.0], "HSE06": [-0.2, 1.5, 1.5, 10.8, 0.0, 0.0], "PBEsol": [-0.4, 1.4, 1.4, 10.2, 0.0, 0.0]}, "migration_volume_Å3": {"r²SCAN": 1.0, "HSE06": 1.0, "PBEsol": 0.9}, "slopes_of_the_barrier": {"meV_per_%_of_biaxial_strain": {"(0 0 1), (0 1 0)": {"r²SCAN": -5, "HSE06": -6, "PBEsol": -3}, "(1 0 0)": {"r²SCAN": -28, "HSE06": -32, "PBEsol": -30}}, "meV_per_%_of_strain_under_uniaxial_stress": {"[1 1 0], [1 -1 0], [1 0 -1], [1 0 1]": {"r²SCAN": -3, "HSE06": -3, "PBEsol": -2}, "[0 1 1]": {"r²SCAN": -123, "HSE06": -126, "PBEsol": -119}, "[0 1 -1]": {"r²SCAN": 95, "HSE06": 94, "PBEsol": 89}}}, "classical_rates_with_an_assumed_prefactor_of_1e13_per_s": {"at_400_°C": {"log10_of_hops_per_s": {"r²SCAN": 2.3, "HSE06": 1.2, "PBEsol": 3.3}, "factor_at_1_GPa_of_pressure": {"r²SCAN": 0.9, "HSE06": 0.89, "PBEsol": 0.91}, "range_of_the_methods_in_decades": 2.1}}}, "agreement_of_the_methods": "Each of the defect's volumes and slopes has 3 methods. Of the 8 that aren't close to zero, they agree on every sign, and their range is a median 7% of the largest size.", "series_in_r²SCAN": {"hydrostatic_pressure": {"volume_change_%": [-1.5, 0.0, 1.5], "pressure_GPa": [2.18, 0.0, -2.04], "lowest_form": {"mean_distance_from_N_to_its_1_nearest_B_Å": [1.381, 1.381, 1.38]}, "saddle": {"mean_distance_from_N_to_its_1_nearest_B_Å": [1.353, 1.354, 1.355]}, "barrier_eV": [1.44, 1.427, 1.415]}, "biaxial_strain_on_(0 0 1)_unless_another_is_named": {"strain_%": [-2.0, -1.0, 0.0, 1.0, 2.0], "stress_GPa": [-7.02, -3.38, 0.0, 3.12, 6.01], "volume_change_per_unit_strain": 1.54, "lowest_form": {"plane": ["(0 0 1)", "(0 0 1)", null, "(0 1 0)", "(0 1 0)"], "mean_distance_from_N_to_its_1_nearest_B_Å": [1.38, 1.381, 1.381, 1.379, 1.377]}, "saddle": {"plane": ["(0 0 1)", "(0 0 1)", null, "(1 0 0)", "(1 0 0)"], "mean_distance_from_N_to_its_1_nearest_B_Å": [1.351, 1.352, 1.354, 1.353, 1.352]}, "barrier_eV": [1.43, 1.434, 1.427, 1.413, 1.399]}, "uniaxial_stress_along_[1 1 0]_unless_another_is_named": {"strain_%": [-1.0, 0.0, 1.0], "stress_GPa": [-3.29, 0.0, 3.1], "volume_change_per_unit_strain": 0.76, "lowest_form": {"direction": ["[1 0 1]", null, "[1 0 -1]"], "mean_distance_from_N_to_its_1_nearest_B_Å": [1.381, 1.381, 1.38]}, "saddle": {"direction": ["[0 1 -1]", null, "[0 1 1]"], "mean_distance_from_N_to_its_1_nearest_B_Å": [1.354, 1.354, 1.353]}, "barrier_eV": [1.43, 1.427, 1.416]}}, "run_times": ["r²SCAN relaxation and search for lower states of the perfect supercell, in the DFT code (256 atoms): 246 s on 32 vCPUs (AMD EPYC).", "r²SCAN relaxation and search for lower states, in the DFT code (257 atoms): 568 s on 32 vCPUs (Intel Xeon).", "r²SCAN relaxations and searches for lower states under strain of the perfect supercell, in the DFT code, 8 runs (256 atoms): 311 to 850 s each on 32 vCPUs (AMD EPYC, Intel Xeon).", "r²SCAN relaxations and searches for lower states under strain, in the DFT code (257 atoms): 3,842 s on 32 vCPUs (Intel Xeon).", "r²SCAN saddle search and search for lower states, in the DFT code (257 atoms): 1,202 s on 32 vCPUs (AMD EPYC).", "r²SCAN saddle searches and searches for lower states under strain, in the DFT code (257 atoms): 3,002 s on 32 vCPUs (Intel Xeon).", "HSE06 relaxation and search for lower states of the perfect supercell, in the DFT code (256 atoms): 62 s on one H200.", "HSE06 relaxation and search for lower states, in the DFT code (257 atoms): 2,995 s on 32 vCPUs (AMD EPYC 9755).", "HSE06 saddle search and search for lower states, in the DFT code (257 atoms): 3,180 s on 32 vCPUs (AMD EPYC 9755).", "PBEsol relaxation and search for lower states of the perfect supercell, in the DFT code (256 atoms): 235 s on 16 vCPUs (AMD EPYC).", "PBEsol relaxation and search for lower states, in the DFT code (257 atoms): 678 s on 16 vCPUs (Intel Xeon).", "PBEsol saddle search and search for lower states, in the DFT code (257 atoms): 409 s on 16 vCPUs (Intel Xeon)."]}